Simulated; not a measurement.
{"formula": "Ba2Rh3PtSn4", "space_group": "P-4m2", "property": "optical response and colour of a metal", "method": {"name": "r²SCAN", "program": "dft", "known_error": "In our tests on 21 metals, its reflectance near 633 nm missed the measured one by 4 percentage points in the median, but by 19 to 28 in copper, TiN and AuAl₂, and in an earlier test by 38 in VN."}, "notes": ["The spectrum is that of independent particles, without local fields or spin–orbit coupling. The free electrons' damping isn't calculated, but taken as 0.1 eV. The transitions between bands are smeared by 0.1 eV, and their lifetimes, which would smooth peaks and dips, are left out.", "A reflectance is a flat surface's at normal incidence, and the colour is that of its mirror reflection in daylight. They and ε are means over polarisations. The film is free-standing and has that mean ε, and the sunlight is AM1.5G. The sphere is far smaller than the wavelength, and a value for a range is a mean over photon energy.", "The lowest plasmon is taken as the first energy at which ε₁ rises through zero with an ε₂ under 2, or under 5 if that zero is sharp. The strongest peak of energy loss can lie far higher. Over 8 eV ε₁ often grazes zero, so the plasmon can be many eV wide, and another zero could have counted. Its energy hasn't been tested against measurement."], "structure": {"cell": {"a": 4.712, "c": 10.648}, "sites": [["Ba", "2g", 0, 0.5, 0.2438], ["Rh", "1a", 0, 0, 0], ["Rh", "2g", 0, 0.5, 0.6248], ["Pt", "1b", 0.5, 0.5, 0], ["Sn", "1c", 0.5, 0.5, 0.5], ["Sn", "1d", 0, 0, 0.5], ["Sn", "2g", 0, 0.5, 0.879]], "relaxed_in": "r²SCAN", "starting_structure": "a calculated one from the Alexandria database"}, "values": {"unscreened_plasma_energy_of_free_electrons_eV": 3.85, "least_unscreened_plasma_energy_over_polarisations_eV": 1.9, "polarisation_of_plasmon_and_onset": "across c", "lowest_plasmon_eV": 11.36, "interband_onset_eV": null, "reflectance_percent": {"450 nm": 42, "550 nm": 52, "633 nm": 56, "650 nm": 57}, "permittivity_at_633_nm": {"ε1": -5.4, "ε2": 12}, "interband_ε2": {"0.5 eV": 70, "0.75 eV": 54, "1 eV": 31, "1.25 eV": 21, "1.5 eV": 14, "2 eV": 11, "3 eV": 7.2, "5 eV": 6.7}, "plasmonic_quality_−ε1/ε2_at_633_nm": 0.47, "colour_CIELAB": {"L*": 77, "a*": 1, "b*": 10, "C*": 10}, "sunlight_absorbed_by_an_opaque_piece_percent": 39, "daylight_through_a_10_nm_film_percent": 40, "width_of_hyperbolic_range_eV": 0.0, "absorption_of_a_small_sphere_in_water_um2_per_um3": {"400 to 700 nm": 29, "700 to 1350 nm": 6.7}, "mean_interband_ε2_from_800_to_2500_nm": 35}, "ground_state": {"method": "r²SCAN", "program": "dft", "energy_above_hull_meV_per_atom": 48, "magnetic_order": "none"}, "notes_on_the_results": {"notes": ["The free electrons' plasma energy is 3.85 eV (4.5 across c and 1.9 along c). The plasmon is given for light polarised across c, where the crystal conducts best. That polarisation's ε₁ first rises through zero at 3.74 eV, but with an ε₂ of 5.8 that is too damped to count as a plasmon. The lowest zero that is sharp, or has little loss, is the plasmon at 11.36 eV.", "Up to 8 eV, the mean ε₂ of the transitions between bands has a local peak of 6.7 at 5.0 eV. For light polarised across c, the ε₂ of the transitions between bands is already over 1 at 0.3 eV, the lowest energy that is looked at, so no onset is given. A clear window, in which it stays under 1 just above the plasmon, is looked for only where the plasmon lies under 5 eV.", "The absorption of a small sphere of it in water has no strong, clear peak between 0.5 and 5 eV. The sphere's plasmon needs ε₁ near −3.5 and a small ε₂.", "From 6.17 eV to 7.34 eV, ε₁ is negative for one polarisation and positive for another, and that is the widest of several such stretches. But to count as hyperbolic it has to be larger in size than ε₂ in both, and no such range is 0.05 eV wide. Within that stretch it comes nearest at 7.16 eV, where ε is −0.83 + 5.2i across c and 0.87 + 5.5i along c."]}, "run_times": {"this_property": ["r²SCAN single point with independent-particle optics (10 atoms, 256 k-points, 128-point k-mesh for the optics, 174 bands, k·p interpolation between the k-points): 1.9 min on 4 vCPUs (AMD EPYC)."]}}